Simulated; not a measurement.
{"formula": "Ti3Ni4Si4", "space_group": "Immm", "property": "optical response and colour of a metal", "method": {"name": "r²SCAN", "program": "dft", "known_error": "In our tests on 21 metals, its reflectance near 633 nm missed the measured one by 4 percentage points in the median, but by 19 to 28 in copper, TiN and AuAl₂, and in an earlier test by 38 in VN."}, "notes": ["The spectrum is that of independent particles, without local fields or spin–orbit coupling. The free electrons' damping isn't calculated, but taken as 0.1 eV. The transitions between bands are smeared by 0.1 eV, and their lifetimes, which would smooth peaks and dips, are left out.", "A reflectance is a flat surface's at normal incidence, and the colour is that of its mirror reflection in daylight. They and ε are means over polarisations. The film is free-standing and has that mean ε, and the sunlight is AM1.5G. The sphere is far smaller than the wavelength, and a value for a range is a mean over photon energy."], "caution": "Some of these results are doubtful; see the notes after them.", "values": {"unscreened_plasma_energy_of_free_electrons_eV": null, "polarisation_of_plasmon_and_onset": "none, as they are those of the mean ε", "lowest_plasmon_eV": null, "interband_onset_eV": null, "reflectance_percent": {"450 nm": 47, "550 nm": 53, "633 nm": 54, "650 nm": 54}, "permittivity_at_633_nm": {"ε1": 4.8, "ε2": 25}, "interband_ε2": {"0.5 eV": 62, "0.75 eV": 36, "1 eV": 34, "1.25 eV": 32, "1.5 eV": 22, "2 eV": 24, "3 eV": 14, "5 eV": 9.2}, "colour_CIELAB": {"L*": 78, "a*": -1, "b*": 6, "C*": 6}, "sunlight_absorbed_by_an_opaque_piece_percent": 46, "daylight_through_a_10_nm_film_percent": 22, "width_of_hyperbolic_range_eV": 0.0, "absorption_of_a_small_sphere_in_water_um2_per_um3": {"400 to 700 nm": 14, "700 to 1350 nm": 4.6}, "mean_interband_ε2_from_800_to_2500_nm": 35}, "structure": {"cell": {"a": 3.706, "b": 6.273, "c": 12.107}, "sites": [["Ti", "2a", 0, 0, 0], ["Ti", "4j", 0.5, 0, 0.3766], ["Ni", "8l", 0, 0.2998, 0.3228], ["Si", "4h", 0, 0.1934, 0.5], ["Si", "4i", 0, 0, 0.2144]], "relaxed_in": "r²SCAN", "starting_structure": "a calculated one from the Alexandria database"}, "ground_state": {"method": "r²SCAN", "program": "dft", "energy_above_hull_meV_per_atom": 3, "magnetic_order": "none"}, "notes_on_the_results": {"notes": ["In this method it is a semimetal, whose few free carriers depend on how the Fermi level is smeared. Their plasma energy comes out about 1.5 eV (1.7 along a, 1.5 along b and 1.1 along c), which is too rough to count as a value, and the plasmon gets none either.", "The mean ε₂ of the transitions between bands is already over 1 at 0.3 eV, the lowest energy that is looked at, so no onset is given.", "At 633 nm, depending on the polarisation, it reflects 55% along a, 59% along b and 49% along c, a contrast of 9 points by the unrounded values.", "The absorption of a small sphere of it in water has no strong, clear peak between 0.5 and 5 eV, but rises to 50 μm² per μm³ by 5 eV. The sphere's plasmon needs ε₁ near −3.5 and a small ε₂.", "From 4.38 eV to 5.66 eV, ε₁ is negative for one polarisation and positive for another, and that is the widest of several such stretches. But to count as hyperbolic it has to be larger in size than ε₂ in both, and no such range is 0.05 eV wide. Within that stretch it comes nearest at 5.12 eV, where ε is −1.6 + 9.0i along a, 2.3 + 9.8i along b and 0.16 + 8.0i along c."]}, "run_times": {"this_property": ["r²SCAN single point with independent-particle optics (11 atoms, 432 k-points, 142 bands, k·p interpolation between the k-points): 2.4 min on 4 vCPUs (AMD EPYC)."]}}